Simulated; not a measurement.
{"formula": "Nb3Sn", "space_group": "Pm-3n", "property": "relaxed structure and ground state", "method": {"name": "BLYP", "program": "dft", "in_general": "The crystal is relaxed with density functional theory in a plane-wave PAW code, using BLYP, a GGA functional, with spin. DFT starts from a learned potential's guess (PET-MAD or PET-OMat) where that lies near the starting structure, and from the starting structure too where the guess goes far. A few collinear magnetic orders are tried wherever a moment survives, and the relaxation keeps the starting symmetry unless such an order lowers it. All this is at 0 K, for perfectly ordered crystals, without zero-point energy, spin–orbit coupling, a Hubbard U or long-range dispersion forces."}, "structure": {"cell": {"a": 5.393}, "sites": [["Nb", "6c", 0.25, 0, 0.5], ["Sn", "2a", 0, 0, 0]], "relaxed_in": "BLYP", "starting_structure": "a measured one from the Crystallography Open Database", "before_relaxation": {"space_group": "Pm-3n", "cell": {"a": 5.289}, "sites": [["Nb", "6c", 0.25, 0, 0.5], ["Sn", "2a", 0, 0, 0]]}}, "values": {"volume_Å3_per_atom": 19.6, "density_g_per_cm3": 8.42, "formation_energy_eV_per_atom": -0.024, "band_gap_eV": 0.0, "magnetic_order": "none"}, "measured": ["Measured at an unlisted temperature: a = 5.289 Å (Transactions of the Metallurgical Society of AIME 230, 1494, 1964; COD 1523423). The relaxed volume is 6.0% larger."], "notes_on_the_results": {"notes": ["Relaxed Nb₃Sn: space group Pm-3n, 8 atoms in the primitive cell, 19.60 Å³ per atom, 8.42 g/cm³", "Neighbours: Nb has 10 Nb (2 at 2.70 and 8 at 3.30 Å) and 4 Sn at 3.01 Å. Sn has 12 Nb at 3.01 Å [icosahedron].", "Formation energy: −0.024 eV per atom, from bcc Nb (space group Im-3m) and grey Sn (space group Fd-3m).", "Magnetism: no moments. No lower state came from starting with parallel or opposed spins.", "Band gap (BLYP): none, so it is a metal. The density of states at the Fermi level, averaged over about 0.1 eV, is 2.01 per eV per atom."]}, "run_times": {"this_calculation": ["The learned potential PET-MAD, first guess at the structure, which DFT may not use (8 atoms): 15 s on 4 vCPUs (AMD EPYC).", "BLYP single point, 11 runs: from 3 s (8 atoms, 54 k-points, spin-polarised) to 37 s (8 atoms, 256 k-points, spin-polarised, light settings) on 4 vCPUs, summing to 3.2 min.", "BLYP relaxation (8 atoms, 256 k-points, 6 steps): 37 s on 4 vCPUs (Intel Xeon).", "BLYP single point with band energies, 2 runs (8 atoms, 250 k-points, bands at 68 k-points): 5 to 6 s each on 4 vCPUs (AMD EPYC).", "Together these used 17 vCPU-minutes."]}}